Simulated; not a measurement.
{"formula": "SrMg2CoGa", "space_group": "P4/mmm", "property": "relaxed structure and formation energy", "method": {"name": "r²SCAN", "program": "dft", "known_error": "On magnetic metals in our tests, it missed measured formation enthalpies by 0.08 eV per atom and volumes by 2% on average. Its competing phases and elements may have used any of our builds. Put on one zero, their energies agreed within 0.13 meV per atom in nine of ten, but about one magnetic run in fifty ended in another state."}, "notes": ["A learned potential took the relaxation's first steps, and DFT finished it. No distortion of lower symmetry was looked for, except any that an order of spins or orbitals brings, so the crystal may be unstable against one.", "The hull is built from a list of measured and predicted phases of these elements, in the same method. Most of those were relaxed by a learned potential and then loosely by DFT, which in a few left the potential's cell as it was.", "In our tests the cohesive energies of 22 transition metals missed by 0.4 eV per atom on average, and a compound carries its elements' errors in proportion.", "The states at the Fermi level are averaged over about 0.1 eV.", "Our list of phases has no other structure of this formula, so none was compared.", "r²SCAN puts the magnetic metals Cr, Fe and Co too low in energy beside many of their compounds, so one that has been made can seem unstable, most of all where that element is among its competing phases. In our tests, the formation energies of CoSb, Co₂P, Zr₂Co, HfCo₂, FeGe, FeSi and Cr₃Si lay about 0.1 to 0.2 eV per atom above measured ones, but those of Pt's alloys with Cr or Fe (CrPt₃, FePt, FePt₃ and Fe₃Pt) lay about as far below.", "r²SCAN can give a metal moments that are too large, or that the real one lacks, and can choose the wrong order."], "values": {"formation_energy_eV_per_atom": -0.086, "energy_above_hull_meV_per_atom": 147, "cohesive_energy_eV_per_atom": 2.64, "band_gap_eV": 0.0, "states_at_fermi_level_per_eV_per_atom": 0.35, "unenhanced_sommerfeld_coefficient_mJ_per_K2_per_mol_of_atoms": 0.83, "density_g_per_cm3": 3.91, "volume_Å3_per_atom": 22.49, "magnetic_order": "antiferromagnetic", "kind_of_order_is_decided_in_this_method": true, "net_moment_μB_per_formula_unit": 0.0, "dimensions_of_bonding": 3, "is_polar": false, "nearest_neighbours_Å": {"Co–Ga": 2.34, "Mg–Co": 2.45, "Sr–Mg": 3.39}, "neighbours": {"Sr": "8 Mg at 3.39 Å and 4 Ga at 3.47 Å [cuboctahedron]", "Mg": "2 Co at 2.45 Å (180° apart), 4 Sr at 3.39 Å and 4 Ga at 3.39 Å", "Co": "2 Ga at 2.34 Å and 4 Mg at 2.45 Å", "Ga": "2 Co at 2.34 Å (180° apart), 8 Mg at 3.39 Å and 4 Sr at 3.47 Å"}, "shortest_distances_of_other_pairs_Å": {"Mg–Mg": 3.47}, "lowest_mixture_of_other_formulas": [{"formula": "SrMgGa", "space_group": "P4/nmm", "share_of_atoms": 0.537, "formation_energy_eV_per_atom": -0.382, "structure_is_from": "Alexandria"}, {"formula": "Sr2Mg17", "space_group": "P6_3/mmc", "share_of_atoms": 0.2, "formation_energy_eV_per_atom": -0.053, "structure_is_from": "the Materials Project"}, {"formula": "Co", "share_of_atoms": 0.137}, {"formula": "Mg2Co3Ga", "space_group": "R-3m", "share_of_atoms": 0.126, "formation_energy_eV_per_atom": -0.141, "structure_is_from": "our own calculations"}], "energy_above_that_mixture_meV_per_atom": 147}, "structure": {"cell": {"a": 4.906, "c": 4.673}, "sites": [["Sr", "1a", 0, 0, 0], ["Mg", "2e", 0, 0.5, 0.5], ["Co", "1d", 0.5, 0.5, 0.5], ["Ga", "1c", 0.5, 0.5, 0]], "relaxed_in": "r²SCAN", "before_relaxation": {"source": "a calculated one from the Alexandria database", "space_group": "P4/mmm", "cell": {"a": 4.915, "c": 4.696}, "sites": [["Sr", "1a", 0, 0, 0], ["Mg", "2e", 0, 0.5, 0.5], ["Co", "1d", 0.5, 0.5, 0.5], ["Ga", "1c", 0.5, 0.5, 0]]}}, "notes_on_the_results": {"notes": ["The formation energy is relative to fcc Sr (ferromagnetic in r²SCAN, unlike the real metal; the moments lower that metal by about 8 meV per Sr atom), hcp Mg, ferromagnetic fcc Co (lower in r²SCAN than its usual form) and α-Ga."]}, "run_times": {"relaxation_and_ground_state": ["The learned potential PET-OMat, first guess at the structure, which DFT may not use (5 atoms): 7 s on 4 vCPUs (AMD EPYC).", "r²SCAN single point, 11 runs: from 6 s (5 atoms, 384 k-points, light settings) to 21 s (10 atoms, 192 k-points, spin-polarised, light settings) on 4 vCPUs (AMD EPYC), summing to 2.4 min.", "r²SCAN single point (10 atoms, 384 k-points, spin-polarised): 8 s on 16 vCPUs (AMD EPYC).", "r²SCAN relaxation, 2 runs (5 atoms, 320 k-points, spin-polarised, 5 steps): 23 s each on 4 vCPUs (AMD EPYC).", "r²SCAN relaxation (10 atoms, 192 k-points, spin-polarised, 5 steps): 13 s on 16 vCPUs (AMD EPYC).", "r²SCAN single point with band energies (10 atoms, 384 k-points, bands at 106 k-points, spin-polarised): 19 s on 16 vCPUs (AMD EPYC).", "Together these used 24 vCPU-minutes."]}}